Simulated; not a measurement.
{"formula": "TaCrIr2", "space_group": "P4/mmm", "property": "Mössbauer parameters", "of": {"nucleus": "193Ir"}, "method": {"name": "r²SCAN", "program": "dft", "known_error": "These runs use the DFT code's usual PAW data, as the ground state did."}, "notes": ["The hyperfine field rests on the calculated magnetic order, leaves out its orbital and dipolar parts, which can be as large, and isn't given as a value. It has hardly been tested at this nucleus, and may be several times off.", "Spin–orbit coupling is left out, which can move the gradients at and beside Ta and Ir. In our tests it moved some heavy elements' by next to nothing, and Bi's in Bi₂Se₃ by over half.", "The gradients are those of the magnetic state, whose order, uneven filling of the orbitals or slight distortion can give a site a gradient or an asymmetry that the structure's symmetry forbids.", "A range runs over a site's atoms, which the magnetic state makes differ.", "The remaining notes are on the crystal's structure and ground state.", "r²SCAN puts the magnetic metals Cr, Fe and Co too low in energy beside many of their compounds, so one that has been made can seem unstable, most of all where that element is among its competing phases.", "r²SCAN can give a metal moments that are too large, or that the real one lacks, and can choose the wrong order."], "caution": "The crystal's structure or ground state is in some doubt; see the notes after the results.", "structure": {"cell": {"a": 4, "c": 3.71}, "sites": [["Ta", "1a", 0, 0, 0], ["Cr", "1c", 0.5, 0.5, 0], ["Ir", "2e", 0, 0.5, 0.5]], "relaxed_in": "r²SCAN", "starting_structure": "a calculated one from the Alexandria database"}, "values": {"sites": {"Ir": {"isomer_shift_mm_per_s": 0.95, "quadrupole_splitting_mm_per_s": {"from": 0.12, "to": 0.79}, "Vzz_1e21_V_per_m2": {"from": 0.78, "to": 4.73}, "asymmetry": {"from": 0.39, "to": 0.74}, "contact_hyperfine_field_T": null}}}, "ground_state": {"method": "r²SCAN", "program": "dft", "energy_above_hull_meV_per_atom": 6, "magnetic_order": "antiferromagnetic"}, "notes_on_the_results": {"notes": ["The parameters are for atoms at rest. Velocities are for the γ ray of 73 keV. The splitting has the sign of eQVzz, for the ground level's tabulated quadrupole moment Q of +751 mb (Stone, IAEA, INDC(NDS)-0833, 2021).", "At Ir the calculation gives a contact hyperfine field of size 0.0 to 50.1 T.", "By Löwdin's projections in the DFT code, Ir's d orbitals hold 7.95 electrons, and dxy + dx²−y² − (dxz + dyz)/2 − dz² is −0.06, with z along the axis of Vzz. These counts move charge from anions to cations, so they compare only between sites with like neighbours, and to about 0.03 electron. A positive imbalance makes Vzz more positive, but uneven p orbitals, which aren't counted, often outweigh it.", "The isomer shift is against Ir metal, from the density at the nucleus by a straight line that is fitted to the measured shifts of 7 sites. So few sites make the known error itself unsure, and five of them are complex ions, which we calculated in salts of our own choice.", "The remaining notes are on the crystal's structure and ground state.", "In its magnetic order, a distortion strains the crystal by up to 0.4%, which is averaged out in the structure that is given."]}, "run_times": {"this_property": ["r²SCAN single point with electric field gradients (8 atoms, 3,360 k-points, spin-polarised): 2.5 min on 16 vCPUs (Intel Xeon).", "r²SCAN single point with electric field gradients on a coarser k-mesh as a check (8 atoms, 1,560 k-points, spin-polarised): 60 s on 16 vCPUs (Intel Xeon).", "r²SCAN single point (8 atoms, 720 k-points, spin-polarised): 12 s on 16 vCPUs (AMD EPYC).", "Together these used 59 vCPU-minutes."]}}